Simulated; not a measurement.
{"formula": "CoAuSe2", "space_group": "P6_3/mmc", "property": "electric field gradients and quadrupole couplings", "method": {"name": "r²SCAN", "program": "dft", "known_error": "These runs use's own PAW data, which differ from the ground state's."}, "notes": ["The gradients are for atoms at rest. Vzz is the tensor's principal value of largest size. A coupling is the size of eQVzz/h, for the isotope's tabulated quadrupole moment Q (Stone, IAEA, INDC(NDS)-0833, 2021).", "Spin–orbit coupling is left out, which can move the gradients at and beside Au. In our tests it moved some heavy elements' by next to nothing, and Bi's in Bi₂Se₃ by over half."], "caution": "Some of these results are doubtful; see the notes after them.", "values": {"sites": {"Co": {"Vzz_1e21_V_per_m2": 4.16, "asymmetry": 0.0, "isotope": "59Co", "quadrupole_coupling_size_MHz": 42.3, "highest_NQR_line_MHz": 9.06}, "Au": {"Vzz_1e21_V_per_m2": -40.9, "asymmetry": 0.0, "Vzz_axis": "along c (towards a neighbouring Se)", "isotope": "197Au", "quadrupole_coupling_size_MHz": 541, "highest_NQR_line_MHz": 270}, "Se": {"Vzz_1e21_V_per_m2": 9.92, "asymmetry": 0.0}}}, "structure": {"cell": {"a": 3.537, "c": 14.554}, "sites": [["Co", "2a", 0, 0, 0], ["Au", "2c", "1/3", "2/3", 0.25], ["Se", "4f", "1/3", "2/3", 0.0829]], "relaxed_in": "r²SCAN", "starting_structure": "a calculated one from the Alexandria database"}, "ground_state": {"method": "r²SCAN", "program": "dft", "energy_above_hull_meV_per_atom": 0, "magnetic_order": "none"}, "notes_on_the_results": {"notes": ["By Löwdin's projections in the DFT code, Au's d orbitals hold 9.71 electrons, and dxy + dx²−y² − (dxz + dyz)/2 − dz² is +0.21, with z along the axis of Vzz. These counts move charge from anions to cations, so they compare only between sites with like neighbours, and to about 0.03 electron. A positive imbalance makes Vzz more positive, but uneven p orbitals, which aren't counted, often outweigh it.", "The gradient at Au is less sure than the known error says. Those of linear gold(I) were 11 to 38% too small, and those of square-planar gold(III) up to 1.9 mm/s off, most of all where the measured one is near zero.", "At Co and Se, a coarser mesh of k-points may change the gradient by up to a quarter, or by 0.04 × 10²¹ V/m² where it is small.", "The remaining notes are on the crystal's structure and ground state.", "The ground state's bands, in r²SCAN, touch or overlap only slightly, and that functional can close a real gap.", "Spin–orbit coupling takes the ground state's density of states at the Fermi level from 0.06 to 0.10 per eV per atom."]}, "run_times": {"this_property": ["r²SCAN single point with electric field gradients (8 atoms, 3,174 k-points): 86 s on 4 vCPUs (Intel Xeon).", "r²SCAN single point with electric field gradients on a coarser k-mesh as a check (8 atoms, 1,620 k-points): 27 s on 4 vCPUs (Intel Xeon).", "r²SCAN single point (8 atoms, 784 k-points): 31 s on 4 vCPUs (Intel Xeon).", "Together these used 9.6 vCPU-minutes."]}}